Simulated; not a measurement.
{"formula": "CaZnVF6", "space_group": "P-31c", "property": "electric field gradients and quadrupole couplings", "method": {"name": "r²SCAN+U (U = 1 eV on V)", "program": "dft", "known_error": "In our tests on 74 crystals, none a known magnet or with a U, 83 quadrupole couplings lay typically 10% from the measured ones, but small ones can be far off, and in four salts with nearly degenerate d orbitals Fe's Mössbauer splittings were mostly 1.6 to 3 times too large."}, "notes": ["The gradients are for atoms at rest. Vzz is the tensor's principal value of largest size. A coupling is the size of eQVzz/h, for the isotope's tabulated quadrupole moment Q (Stone, IAEA, INDC(NDS)-0833, 2021).", "The gradients are those of the magnetic state, whose order, uneven filling of the orbitals or slight distortion can give a site a gradient or an asymmetry that the structure's symmetry forbids. Where it makes a site's atoms differ, the largest is given. An NQR line leaves out the hyperfine field of that order, which would split it.", "The remaining notes are on the crystal's structure and ground state.", "In our tests on five chlorides and bromides, the gap in r²SCAN with a U was up to 1.5 eV too narrow. We have tested no fluoride, whose gap may be several eV too narrow.", "r²SCAN+U can choose the wrong magnetic order, or give one to a crystal that really has none."], "caution": "The crystal's structure or ground state is in some doubt; see the notes after the results.", "structure": {"cell": {"a": 5.331, "c": 9.693}, "sites": [["Ca", "2b", 0, 0, 0], ["Zn", "2c", "1/3", "2/3", 0.25], ["V", "2d", "2/3", "1/3", 0.25], ["F", "12i", 0.0074, 0.3512, 0.1367]], "relaxed_in": "r²SCAN+U (U = 1 eV on V)", "starting_structure": "a calculated one from the Alexandria database"}, "values": {"sites": {"Ca": {"Vzz_1e21_V_per_m2": -0.24, "asymmetry": 0.0, "isotope": "43Ca", "quadrupole_coupling_size_MHz": 0.234, "highest_NQR_line_MHz": 0.05}, "Zn": {"Vzz_1e21_V_per_m2": 1.16, "asymmetry": 0.0, "isotope": "67Zn", "quadrupole_coupling_size_MHz": 3.41, "highest_NQR_line_MHz": 1.02}, "V": {"Vzz_1e21_V_per_m2": 0.68, "asymmetry": 0.0, "Vzz_axis": "along c", "isotope": "51V", "quadrupole_coupling_size_MHz": 0.857, "highest_NQR_line_MHz": 0.184}, "F": {"Vzz_1e21_V_per_m2": -5.68, "asymmetry": 0.3}}}, "ground_state": {"method": "r²SCAN+U", "program": "dft", "energy_above_hull_meV_per_atom": 27, "magnetic_order": "ferromagnetic", "kind_of_order_is_decided_in_this_method": false}, "notes_on_the_results": {"notes": ["By Löwdin's projections, V's d orbitals hold 3.50 electrons, and dxy + dx²−y² − (dxz + dyz)/2 − dz² is −0.06, with z along the axis of Vzz. These counts move charge from anions to cations, so they compare only between sites with like neighbours, and to about 0.03 electron. A positive imbalance makes Vzz more positive, but uneven p orbitals, which aren't counted, often outweigh it.", "The remaining notes are on the crystal's structure and ground state.", "The magnetic order is undecided, since the lowest states are too close to rank with confidence.", "The gap depends on the order: in r²SCAN+U and on the same k-points, another state, with opposed spins and no net moment, has a gap that is 0.09 eV wider."]}, "run_times": {"this_property": ["r²SCAN+U single point with electric field gradients (18 atoms, 196 k-points, spin-polarised): 16 s on 16 vCPUs (AMD EPYC).", "r²SCAN+U single point (18 atoms, 196 k-points, spin-polarised): 19 s on 16 vCPUs (AMD EPYC).", "Together these used 9.3 vCPU-minutes."]}}